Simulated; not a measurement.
{"material": "amorphous Al₅₀Si₂₅Y₂₅ oxide", "family": "silicate glasses and oxynitrides", "design": {"base": "Al", "second": "Si", "second_percent": 25, "third": "Y", "third_percent": 25, "fourth": null, "fourth_percent": 0, "nitrogen": 0}, "nominal_atomic_percent": {"Al": 19.05, "O": 61.9, "Si": 9.52, "Y": 9.52}, "method": "One cell of this glass, which learned potentials quenched from the melt and DFT then relaxed. One cell's values scatter about the glass's. Springs kept the hot anions from pairing. So fast a quench leaves more disorder than a real glass has, and the composition may really crystallise or unmix. VASP then calculated the cells in r²SCAN+rVV10 at one k-point, without spin. A cell counts as relaxed if no force is over 0.15 eV/Å. A learned potential proposes how the ions follow a strain or a field, and directions in which it slides are pinned. That can leave one cell's modulus a fifth too high. The moduli are Voigt's averages, an upper bound. Neighbours are counted within 1.32 times the cation's usual distance to its three nearest anions, and their means are over the cations. The mean bond length averages each kind of bond's median. The formation energy is from the elements' crystals and molecules, whose runs had their own cutoff and k-meshes, with no correction. The electrons' responses are plain r²SCAN's. The spectrum is of independent electrons on a finer mesh, with the empty bands raised by HSE06's shift. Tauc's line is fitted where α is 30,000 to 200,000 per cm, and no gap is given where it ends well below the cells' lowest transitions. The index is at 633 nm, from ε∞ in a finite field, with that spectrum's dispersion.", "check_against_measurements": {"summary": "Against measurements on dense films and bulk glasses of oxides and oxynitrides, this method's mean error, and its root-mean-square error in a change, were: density 1% low and 5% (45 cases); Young's modulus 18% low and 21% (29 cases); index 1% high and 3% (34 cases); dielectric constant κ 3% low and 37% (76 cases); Tauc gap 13% low and 23% (31 cases, and 1 with no value). Over amorphous materials of all sorts, they were 1% high and 2% for 50 bond lengths, and 1% high and 13% for 53 coordination numbers. No formation energy or thermal conductivity was compared.", "properties": {"density": {"bar": "met", "least_change_taken_as_resolved": "12%"}, "Young's modulus": {"bar": "missed, with an error in a change of 21% (23% among films), against a bar of 11% and 64% for predicting no change", "least_change_taken_as_resolved": "26%"}, "refractive index": {"bar": "missed, with an error in a change of 4.1% among films, against a bar of 3.5% and 19% for predicting no change", "least_change_taken_as_resolved": "7%"}, "dielectric constant κ": {"bar": "missed, with an error in a change of 37% (45% among films), against a bar of 15% and 90% for predicting no change", "least_change_taken_as_resolved": "45%"}, "Tauc gap": {"bar": "missed, with an error in a change of 23%, against a bar of 9% and 39% for predicting no change", "least_change_taken_as_resolved": "26%"}, "mean bond length": {"bar": "missed, with an error in a change of 2.7% among films, against a bar of 2% and 22% for predicting no change", "least_change_taken_as_resolved": "4%"}, "mean coordination number": {"bar": "missed, with an error in a change of 13% (15% among films), against a bar of 10% and 69% for predicting no change", "least_change_taken_as_resolved": "17%"}}}, "atoms_in_the_cell": {"Al": 19, "O": 60, "Si": 9, "Y": 9}, "density_g_per_cm3": 3.355, "youngs_modulus_gpa": 90.005, "mean_coordination": 4.73, "mean_bond_length_angstrom": 1.916, "formation_energy_ev_per_atom": -3.297, "static_dielectric_constant": 8.028, "refractive_index": 1.68, "tauc_gap_ev": 6.229, "bulk_modulus_gpa": 82.188, "shear_modulus_gpa": 34.158, "electronic_dielectric_constant": 2.775, "hse06_gap_between_levels_at_gamma_ev": 5.556, "failures": [], "structure_from_the_learned_potential": {"cubic_cell_side_angstrom": 10.779, "positions_angstrom": {"Al": [[9.431, 1.557, 6.407], [6.214, 10.618, 3.919], [7.596, 2.841, 4.328], [1.407, 8.112, 1.947], [1.038, 3.723, 7.771], [9.628, 10.147, 8.467], [8.297, 9.329, 5.862], [1.119, 2.401, 10.086], [8.209, 1.577, 1.974], [4.717, 8.292, 2.758], [9.889, 4.271, 3.291], [7.898, 6.106, 10.764], [1.165, 8.701, 7.585], [9.525, 7.207, 8.187], [9.063, 4.541, 6.54], [10.338, 10.616, 0.467], [10.118, 7.195, 5.205], [3.127, 5.848, 7.305], [3.247, 5.736, 1.965]], "O": [[1.815, 2.275, 8.464], [6.777, 10.103, 5.513], [8.796, 0.909, 8.103], [10.102, 3.192, 7.225], [3.651, 3.99, 2.34], [10.431, 7.928, 1.711], [10.115, 5.14, 1.532], [3.166, 8.914, 1.981], [8.166, 6.783, 1.649], [2.929, 5.932, 3.735], [9.663, 6.218, 6.655], [0.148, 3.821, 9.615], [7.109, 1.248, 3.327], [4.3, 4.757, 6.64], [1.149, 9.868, 0.995], [1.468, 8.104, 3.765], [2.465, 6.926, 6.096], [9.383, 9.641, 10.148], [5.013, 2.724, 0.452], [0.37, 8.382, 6.052], [3.706, 0.254, 0.68], [0.413, 7.576, 8.709], [6.3, 10.442, 10.776], [7.855, 4.422, 7.758], [8.749, 8.751, 7.592], [1.923, 6.636, 1.166], [2.696, 2.235, 4.537], [0.535, 10.306, 7.984], [4.702, 6.794, 1.811], [6.519, 2.561, 9.025], [9.011, 8.39, 4.6], [1.589, 3.85, 6.061], [7.712, 2.364, 0.445], [8.874, 4.185, 4.858], [4.791, 1.617, 6.725], [8.763, 2.976, 2.841], [10.581, 1.361, 10.465], [9.126, 0.082, 1.736], [4.121, 8.138, 4.378], [2.372, 10.627, 5.457], [6.17, 9.278, 2.691], [3.523, 4.925, 0.114], [6.885, 7.47, 10.359], [9.237, 6.191, 9.636], [2.857, 9.155, 7.819], [4.096, 6.909, 8.393], [4.467, 0.415, 9.016], [6.709, 4.743, 10.621], [0.696, 3.634, 3.563], [5.549, 9.113, 7.669], [4.564, 0.403, 3.883], [4.307, 8.815, 10.027], [2.096, 0.355, 2.952], [7.781, 2.114, 5.987], [1.848, 5.209, 8.319], [0.174, 1.645, 5.28], [9.401, 10.671, 5.827], [10.051, 6.154, 3.735], [6.062, 3.68, 4.652], [2.312, 2.575, 0.517]], "Si": [[9.691, 6.578, 2.176], [6.413, 3.093, 10.553], [4.254, 8.543, 8.345], [2.595, 10.381, 1.599], [3.077, 0.659, 4.263], [1.154, 2.863, 4.863], [3.609, 3.442, 0.81], [2.741, 7.339, 4.571], [4.768, 10.408, 10.372]], "Y": [[0.7, 5.863, 10.191], [2.906, 0.688, 7.511], [8.919, 2.828, 9.206], [4.985, 6.553, 10.431], [6.31, 0.366, 7.56], [7.69, 9.076, 0.923], [3.984, 4.086, 4.559], [0.306, 10.084, 4.681], [6.045, 3.499, 6.953]]}}, "structure_relaxed_by_dft": {"cubic_cell_side_angstrom": 10.772, "positions_angstrom": {"Al": [[9.424, 1.545, 6.407], [6.208, 10.614, 3.913], [7.607, 2.846, 4.32], [1.413, 8.115, 1.941], [1.032, 3.719, 7.778], [9.616, 10.137, 8.466], [8.28, 9.31, 5.853], [1.11, 2.394, 10.09], [8.209, 1.569, 1.977], [4.719, 8.288, 2.759], [9.888, 4.274, 3.279], [7.889, 6.096, 10.761], [1.163, 8.704, 7.576], [9.511, 7.196, 8.183], [9.064, 4.534, 6.533], [10.328, 10.602, 0.474], [10.116, 7.188, 5.208], [3.125, 5.848, 7.305], [3.247, 5.731, 1.962]], "O": [[1.81, 2.269, 8.47], [6.768, 10.098, 5.502], [8.78, 0.902, 8.1], [10.093, 3.18, 7.224], [3.652, 3.983, 2.343], [10.43, 7.933, 1.708], [10.103, 5.141, 1.531], [3.169, 8.914, 1.982], [8.16, 6.784, 1.65], [2.925, 5.931, 3.729], [9.666, 6.21, 6.655], [0.149, 3.818, 9.611], [7.11, 1.248, 3.331], [4.295, 4.757, 6.631], [1.152, 9.866, 0.99], [1.466, 8.103, 3.759], [2.464, 6.921, 6.096], [9.373, 9.627, 10.146], [5.01, 2.709, 0.459], [0.371, 8.386, 6.043], [3.72, 0.26, 0.688], [0.41, 7.574, 8.696], [6.306, 10.44, 10.771], [7.855, 4.424, 7.753], [8.736, 8.741, 7.588], [1.929, 6.637, 1.16], [2.693, 2.232, 4.547], [0.525, 10.303, 7.981], [4.701, 6.788, 1.815], [6.51, 2.557, 9.014], [8.997, 8.369, 4.595], [1.572, 3.846, 6.066], [7.705, 2.342, 0.448], [8.883, 4.186, 4.85], [4.783, 1.626, 6.697], [8.766, 2.973, 2.832], [10.563, 1.353, 10.458], [9.131, 0.074, 1.756], [4.114, 8.142, 4.376], [2.362, 10.611, 5.447], [6.171, 9.274, 2.69], [3.518, 4.912, 0.112], [6.875, 7.462, 10.353], [9.228, 6.189, 9.635], [2.852, 9.156, 7.811], [4.092, 6.907, 8.39], [4.466, 0.43, 9.005], [6.71, 4.725, 10.622], [0.702, 3.628, 3.55], [5.557, 9.111, 7.673], [4.559, 0.407, 3.865], [4.3, 8.818, 10.019], [2.089, 0.367, 2.944], [7.783, 2.12, 5.981], [1.851, 5.203, 8.317], [0.164, 1.64, 5.271], [9.382, 10.656, 5.82], [10.064, 6.154, 3.734], [6.069, 3.688, 4.641], [2.305, 2.558, 0.53]], "Si": [[9.688, 6.585, 2.181], [6.409, 3.077, 10.548], [4.251, 8.542, 8.336], [2.599, 10.382, 1.594], [3.072, 0.657, 4.259], [1.149, 2.861, 4.859], [3.604, 3.429, 0.815], [2.734, 7.338, 4.569], [4.773, 10.411, 10.36]], "Y": [[0.708, 5.868, 10.179], [2.905, 0.7, 7.496], [8.91, 2.828, 9.199], [4.975, 6.551, 10.424], [6.308, 0.374, 7.543], [7.687, 9.065, 0.925], [3.993, 4.084, 4.555], [0.294, 10.078, 4.662], [6.045, 3.507, 6.94]]}}, "run_times": ["melt and quench on the learned potential PET-MAD-S 1.6 (with VASP's single points, to correct its pressure), 6 runs (97 to 102 atoms): 3,814 to 6,937 s each on 4 vCPUs (AMD EPYC, Intel Xeon).", "r²SCAN+rVV10 relaxation in VASP, 6 runs (97 to 102 atoms): 255 to 1,195 s each on 16 vCPUs (AMD EPYC, Intel Xeon).", "r²SCAN response to a field in VASP, 4 runs (97 to 102 atoms): 696 to 1,795 s each on 16 vCPUs (AMD EPYC, Intel Xeon).", "r²SCAN+rVV10 force constants in VASP, 4 runs (97 to 102 atoms): 397 to 767 s each on 16 vCPUs (AMD EPYC, Intel Xeon).", "r²SCAN+rVV10 elastic constants in VASP, 6 runs (97 to 102 atoms): 747 to 1,154 s each on 16 vCPUs (AMD EPYC, Intel Xeon).", "HSE06 levels in VASP, 4 runs (97 to 102 atoms): 125 to 187 s each on 16 vCPUs (AMD EPYC, Intel Xeon).", "r²SCAN optical spectrum in VASP, 4 runs (97 to 102 atoms): 417 to 775 s each on 16 vCPUs (AMD EPYC, Intel Xeon)."]}